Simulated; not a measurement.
{"formula": "V3O4F2", "space_group": "C2/m", "property": "electric field gradients and quadrupole couplings", "method": {"name": "r²SCAN+U (U = 1 eV on V)", "program": "dft", "known_error": "In our tests on 74 crystals, none a known magnet or with a U, 83 quadrupole couplings lay typically 10% from the measured ones, but small ones can be far off, and in four salts with nearly degenerate d orbitals Fe's Mössbauer splittings were mostly 1.6 to 3 times too large."}, "notes": ["The gradients are for atoms at rest. Vzz is the tensor's principal value of largest size. A coupling is the size of eQVzz/h, for the isotope's tabulated quadrupole moment Q (Stone, IAEA, INDC(NDS)-0833, 2021). A site's number counts its element's sites in the structure's order.", "The gradients are those of the magnetic state, whose order, uneven filling of the orbitals or slight distortion can give a site a gradient or an asymmetry that the structure's symmetry forbids. Where it makes a site's atoms differ, the largest is given. An NQR line leaves out the hyperfine field of that order, which would split it.", "The remaining notes are on the crystal's structure and ground state.", "In our tests on oxides, the gap in r²SCAN with a U missed measured ones by 0.5 eV on average, and was about as often too wide as too narrow.", "r²SCAN+U can choose the wrong magnetic order, or give one to a crystal that really has none."], "caution": "Some of these results are doubtful; see the notes after them.", "structure": {"cell": {"a": 6.848, "b": 6.323, "c": 8.885, "beta": 90.25}, "sites": [["V", "2a", 0, 0, 0], ["V", "2d", 0, 0.5, 0.5], ["V", "4i", 0.0001, 0, 0.3251], ["V", "4i", 0.452, 0, 0.1653], ["O", "4g", 0, 0.3072, 0], ["O", "4i", 0.1981, 0, 0.165], ["O", "8j", 0.0039, 0.3021, 0.6693], ["F", "4i", 0.1952, 0, 0.4994], ["F", "4i", 0.2041, 0, 0.8358]], "relaxed_in": "r²SCAN+U (U = 1 eV on V)", "starting_structure": "a calculated one from the Materials Project"}, "values": {"sites": {"V1": {"Vzz_1e21_V_per_m2": 6.57, "asymmetry": 0.29, "Vzz_axis": "at 90° to its shortest bond (to O)", "isotope": "51V", "quadrupole_coupling_size_MHz": 8.27, "highest_NQR_line_MHz": 1.76}, "V2": {"Vzz_1e21_V_per_m2": -2.37, "asymmetry": 0.95, "Vzz_axis": "at 41° to its shortest bond (to O)", "isotope": "51V", "quadrupole_coupling_size_MHz": 2.98, "highest_NQR_line_MHz": 0.578}, "V3": {"Vzz_1e21_V_per_m2": 8.9, "asymmetry": 0.3, "Vzz_axis": "at 89° to its shortest bond (to O)", "isotope": "51V", "quadrupole_coupling_size_MHz": 11.2, "highest_NQR_line_MHz": 2.38}, "V4": {"Vzz_1e21_V_per_m2": 13.4, "asymmetry": 0.04, "Vzz_axis": "along a (towards a neighbouring O)", "isotope": "51V", "quadrupole_coupling_size_MHz": 16.8, "highest_NQR_line_MHz": 3.61}, "O1": {"Vzz_1e21_V_per_m2": -1.84, "asymmetry": 0.1, "isotope": "17O", "quadrupole_coupling_size_MHz": 1.14, "highest_NQR_line_MHz": 0.341}, "O2": {"Vzz_1e21_V_per_m2": -3.05, "asymmetry": 0.97, "isotope": "17O", "quadrupole_coupling_size_MHz": 1.89, "highest_NQR_line_MHz": 0.502}, "O3": {"Vzz_1e21_V_per_m2": 2.15, "asymmetry": 0.49, "isotope": "17O", "quadrupole_coupling_size_MHz": 1.33, "highest_NQR_line_MHz": 0.384}, "F1": {"Vzz_1e21_V_per_m2": -8.66, "asymmetry": 0.51}, "F2": {"Vzz_1e21_V_per_m2": -8.44, "asymmetry": 0.44}}}, "ground_state": {"method": "r²SCAN+U", "program": "dft", "energy_above_hull_meV_per_atom": 26, "magnetic_order": "ferrimagnetic", "kind_of_order_is_decided_in_this_method": false}, "notes_on_the_results": {"notes": ["By Löwdin's projections, V1's d orbitals hold 3.22 electrons, and dxy + dx²−y² − (dxz + dyz)/2 − dz² is +0.28, with z along the axis of Vzz; V3's d orbitals hold 3.23 electrons, and dxy + dx²−y² − (dxz + dyz)/2 − dz² is +0.28, with z along the axis of Vzz; V4's d orbitals hold 3.16 electrons, and dxy + dx²−y² − (dxz + dyz)/2 − dz² is +0.58, with z along the axis of Vzz. These counts move charge from anions to cations, so they compare only between sites with like neighbours, and to about 0.03 electron. A positive imbalance makes Vzz more positive, but uneven p orbitals, which aren't counted, often outweigh it.", "Where the asymmetry is near 1, Vzz's sign and axis say little.", "The remaining notes are on the crystal's structure and ground state.", "Another structure of this formula, one from the Materials Project in space group Pmn2_1, lies 25 meV per atom below the crystal.", "The magnetic order is undecided, since the lowest states are too close to rank with confidence.", "The gap depends on the order: in r²SCAN+U and on the same k-points, another state, with a net moment of 5.0 μB per formula unit, has a gap that is 0.06 eV narrower.", "The electrons with a U may settle in several states, and this is the lowest that a search found in this cell."]}, "run_times": {"this_property": ["r²SCAN+U single point with electric field gradients (18 atoms, 192 k-points, spin-polarised): 39 s on 16 vCPUs (Intel Xeon).", "r²SCAN+U single point (18 atoms, 192 k-points, spin-polarised): 45 s on 16 vCPUs (Intel Xeon).", "Together these used 22 vCPU-minutes."]}}